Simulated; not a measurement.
{"material": "amorphous Zr₆₆.₇Co₁₆.₆Fe₁₆.₆", "nominal_atomic_percent": {"Co": 16.6, "Fe": 16.6, "Zr": 66.7}, "how_its_cells_were_made": "The learned potential PET-OMat-S 1.0 cooled 6 melts of about 96 atoms (starting temperature 1700 to 2000 K) at 13 to 15 K/ps, with its pressure corrected to DFT's, to 45% of their starting temperature, and then to 300 K in a few ps. VASP, in r²SCAN at one k-point, with collinear spin from a ferromagnetic start, then relaxed each glass's atoms and volume at 0 K. So fast a quench leaves more disorder than a real glass has, and the composition may really crystallise or unmix.", "cell": "Number 4 of 6. One cell's values scatter about the glass's.", "atoms_in_the_cell": {"Co": 16, "Fe": 16, "Zr": 64}, "structure": {"method": "A learned potential's quench, relaxed in r²SCAN by VASP.", "cubic_cell_side_angstrom": 12.198, "positions_angstrom": {"Co": [[6.94, 11.9, 1.43], [9.1, 0.42, 0.38], [8.37, 5.88, 8.76], [11.27, 8.87, 5.7], [5.74, 2.94, 11.4], [6.62, 3.69, 3.14], [9.5, 7.99, 0.15], [8.92, 8.63, 2.34], [7.55, 9.93, 9.71], [11.57, 4.9, 5.8], [3.02, 4.68, 8.93], [7.1, 4.4, 10.16], [2.67, 0.81, 8.21], [0.67, 1.87, 3.79], [10.14, 1.9, 4.31], [4.66, 8.19, 7.86]], "Fe": [[4.22, 12.04, 9.6], [10.31, 6.58, 4.17], [3.87, 3.89, 1.49], [3.43, 10.46, 3.2], [7.74, 5.97, 6.43], [0.48, 11.31, 3.04], [7.34, 10.89, 5.54], [6.12, 7.22, 5.22], [2.64, 8.16, 11.76], [11.0, 1.94, 9.14], [7.52, 7.16, 1.0], [11.5, 10.35, 10.07], [10.79, 3.62, 0.53], [11.37, 6.57, 9.34], [1.25, 12.14, 0.49], [2.16, 8.15, 6.63]], "Zr": [[8.7, 2.54, 2.15], [4.92, 5.7, 3.11], [3.2, 1.41, 11.48], [5.52, 11.83, 3.66], [8.86, 2.5, 11.06], [11.32, 1.01, 2.03], [8.58, 8.61, 4.86], [0.6, 6.86, 4.61], [6.28, 8.94, 2.9], [4.39, 2.45, 4.01], [1.44, 9.95, 5.01], [7.13, 8.37, 7.66], [12.17, 2.55, 6.23], [5.47, 5.56, 8.36], [1.87, 10.74, 10.65], [3.79, 4.85, 11.26], [7.46, 9.81, 0.09], [2.58, 0.61, 2.35], [6.49, 0.39, 11.04], [9.55, 8.45, 9.82], [2.04, 4.16, 4.06], [1.33, 3.12, 1.07], [3.31, 3.42, 6.76], [10.2, 6.85, 6.92], [6.08, 4.22, 5.66], [6.76, 11.63, 8.09], [1.93, 6.13, 1.44], [3.31, 8.05, 3.5], [9.39, 5.59, 11.29], [10.87, 6.36, 1.55], [0.93, 5.61, 7.59], [11.27, 9.06, 3.06], [10.8, 10.52, 0.39], [8.79, 11.24, 2.94], [4.86, 9.64, 5.72], [1.66, 9.63, 1.43], [9.57, 10.32, 7.2], [0.41, 4.89, 10.93], [11.17, 11.88, 5.02], [0.2, 8.84, 8.1], [7.52, 2.93, 8.09], [4.96, 0.88, 6.59], [11.84, 1.13, 11.25], [11.4, 4.05, 3.3], [7.58, 1.4, 4.86], [4.47, 10.89, 0.73], [4.99, 9.55, 10.08], [2.23, 0.6, 5.49], [0.13, 7.97, 11.38], [1.4, 2.67, 9.16], [4.77, 7.65, 0.66], [10.4, 4.19, 8.53], [9.54, 1.15, 7.24], [9.39, 11.78, 9.98], [0.05, 12.1, 8.1], [2.97, 10.43, 7.84], [3.69, 6.43, 6.16], [4.86, 2.54, 9.19], [6.77, 7.12, 10.6], [8.03, 5.9, 3.32], [2.78, 7.3, 9.35], [6.69, 4.73, 0.66], [9.19, 3.97, 5.5], [5.64, 1.8, 1.4]]}}, "density": {"method": "The volume that VASP's r²SCAN gave after the learned potential's quench.", "known_error": "Against 31 measured amorphous metals it was 3% high on average, and its root-mean-square error in a change was 9%.", "g_per_cm3": 7.02}}